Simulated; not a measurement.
{"formula": "Sr2Ag2Sn3", "space_group": "C2/m", "property": "relaxed structure and formation energy", "method": {"name": "r²SCAN", "program": "dft", "known_error": "On alloys and other crystals with few anions or none in our tests, it missed measured formation enthalpies by 0.05 eV per atom and volumes by 1.5% on average. Its competing phases and elements may have used any of our builds. Put on one zero, their energies agreed within 0.13 meV per atom in nine of ten, but about one magnetic run in fifty ended in another state."}, "notes": ["A learned potential took the relaxation's first steps, and DFT finished it. No distortion of lower symmetry was looked for, except any that an order of spins or orbitals brings, so the crystal may be unstable against one.", "The values with spin–orbit coupling rest on a further run, with no atom moved. All the others leave it out.", "The hull is built from a list of measured and predicted phases of these elements, in the same method. Most of those were relaxed by a learned potential and then loosely by DFT, which in a few left the potential's cell as it was.", "In our tests the cohesive energies of 22 transition metals missed by 0.4 eV per atom on average, and a compound carries its elements' errors in proportion.", "The states at the Fermi level are averaged over about 0.1 eV.", "A label such as Sn1 counts that element's sites, in the structure's order.", "The formation energy is relative to fcc Sr (ferromagnetic in r²SCAN, unlike the real metal; the moments lower that metal by about 8 meV per Sr atom), fcc Ag and grey Sn.", "r²SCAN puts grey tin, the reference for Sn, about 0.1 eV per atom too far below white tin, the metal (against the real difference in Mehl et al., arXiv:2010.07168). So a metal's formation energy can be about 0.1 eV too high for each Sn atom, as our fit to measured intermetallics also finds, with a wide scatter. That changes its energy above the hull only where elemental Sn is a competing phase."], "structure": {"cell": {"a": 11.549, "b": 4.684, "c": 7.717, "beta": 113.19}, "sites": [["Sr", "4i", 0.3506, 0, 0.2166], ["Ag", "4i", 0.3552, 0, 0.7457], ["Sn", "2a", 0, 0, 0], ["Sn", "4i", 0.1089, 0, 0.4445]], "relaxed_in": "r²SCAN", "before_relaxation": {"source": "a calculated one from the Alexandria database", "space_group": "C2/m", "cell": {"a": 11.624, "b": 4.715, "c": 7.712, "beta": 112.81}, "sites": [["Sr", "4i", 0.3514, 0, 0.2159], ["Ag", "4i", 0.3548, 0, 0.7509], ["Sn", "2a", 0, 0, 0], ["Sn", "4i", 0.111, 0, 0.4455]]}}, "values": {"formation_energy_eV_per_atom": -0.391, "energy_above_hull_meV_per_atom": 122, "cohesive_energy_eV_per_atom": 3.12, "band_gap_eV": 0.0, "states_at_fermi_level_per_eV_per_atom": 0.48, "unenhanced_sommerfeld_coefficient_mJ_per_K2_per_mol_of_atoms": 1.13, "density_g_per_cm3": 6.47, "volume_Å3_per_atom": 27.41, "magnetic_order": "none", "formation_energy_with_spin_orbit_eV_per_atom": -0.392, "band_gap_with_spin_orbit_eV": 0.0, "states_at_fermi_level_with_spin_orbit_per_eV_per_atom": 0.48, "dimensions_of_bonding": 3, "is_polar": false, "nearest_neighbours_Å": {"Ag–Sn": 2.88, "Sr–Ag": 3.29}, "neighbours": {"Sr": "4 Ag (1 at 3.29, 2 at 3.43 and 1 at 3.66 Å), 8 Sn at 3.40 to 3.84 Å and 2 Sr at 3.99 Å", "Ag": "5 Sn (3 at 2.88 and 2 at 3.09 Å) and 4 Sr (1 at 3.29, 2 at 3.43 and 1 at 3.66 Å)", "Sn1": "4 Ag at 3.09 Å, 2 Sn at 3.15 Å and 6 Sr (4 at 3.68 and 2 at 3.72 Å)", "Sn2": "3 Ag at 2.88 Å, 2 Sn at 2.96 and 3.15 Å and 5 Sr (2 at 3.40, 2 at 3.65 and 1 at 3.84 Å) [2 more Sn at 3.83 Å]"}, "lowest_mixture_of_other_formulas": [{"formula": "SrAgSn", "space_group": "Imm2", "share_of_atoms": 0.429, "formation_energy_eV_per_atom": -0.578, "structure_is_by_analogy": true}, {"formula": "SrAg2Sn2", "space_group": "I4/mmm", "share_of_atoms": 0.357, "formation_energy_eV_per_atom": -0.381, "structure_is_from": "the Materials Project"}, {"formula": "SrSn2", "space_group": "P6_3mc", "share_of_atoms": 0.214, "formation_energy_eV_per_atom": -0.604, "structure_is_by_analogy": true}], "energy_above_that_mixture_meV_per_atom": 122}, "notes_on_the_results": {"notes": ["Another structure of this formula, one from Alexandria in space group Cmcm, lies 113 meV per atom below the crystal. That structure has a formation energy of −0.504 eV per atom and 27.7 Å³ per atom, and is listed with 14 atoms in its primitive cell. On its own mesh of k-points, that structure's gap is zero in r²SCAN.", "No lower state came from starting with parallel or opposed spins."]}, "run_times": {"relaxation_and_ground_state": ["The learned potential PET-MAD, first guess at the structure, which DFT may not use (7 atoms): 15 s on 4 vCPUs (AMD EPYC).", "r²SCAN single point, 9 runs (7 atoms): from 14 s (50 k-points, spin-polarised) to 44 s (200 k-points, spin-polarised, light settings) on 4 vCPUs (Intel Xeon), summing to 3.3 min.", "r²SCAN single point, 5 runs: from 10 s (7 atoms, 525 k-points) to 40 s (14 atoms, 120 k-points, spin-polarised, light settings) on 16 vCPUs (Intel Xeon), summing to 1.9 min.", "r²SCAN relaxation, 2 runs (7 atoms, 5 steps): 13 s (240 k-points) and 29 s (525 k-points) on 16 vCPUs (Intel Xeon).", "r²SCAN single point with band energies (7 atoms, 240 k-points, bands at 314 k-points): 16 s on 16 vCPUs (AMD EPYC).", "r²SCAN single point with density of states (7 atoms, 108 k-points, 864-point k-mesh for the density of states): 7 s on 16 vCPUs (Intel Xeon).", "r²SCAN+SOC single point with density of states (7 atoms, 108 k-points, 864-point k-mesh for the density of states): 48 s on 16 vCPUs (Intel Xeon).", "Together these used 75 vCPU-minutes."]}}